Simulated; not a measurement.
{"formula": "C21H14IN", "space_group": "P-1", "property": "electric field gradients and quadrupole couplings", "method": {"name": "r²SCAN+rVV10", "program": "dft", "known_error": "In our tests on 74 crystals, 83 quadrupole couplings of various elements lay typically 10% from the measured ones, and within 25% four times in five, though small ones can be far off."}, "notes": ["The gradients are for atoms at rest. Vzz is the tensor's principal value of largest size. A coupling is the size of eQVzz/h, for the isotope's tabulated quadrupole moment Q (Stone, IAEA, INDC(NDS)-0833, 2021). A site's number counts its element's sites in the structure's order.", "Spin–orbit coupling is left out, which can move the gradients at and beside I. In our tests it moved some heavy elements' by next to nothing, and Bi's in Bi₂Se₃ by over half.", "Our tests had no ²H, and no ¹⁴N in a molecule. Where water or a CH₃, NH₃ or NH₄ group turns, a measured coupling is an average, and can be far smaller.", "The remaining notes are on the crystal's structure and ground state.", "In a crystal of molecules, the gap in r²SCAN+rVV10 was typically 35 to 45% narrower than by G₀W₀ in our tests."], "caution": "Some of these results are doubtful; see the notes after them.", "values": {"sites": {"C1": {"Vzz_1e21_V_per_m2": -1.39, "asymmetry": 0.57}, "C2": {"Vzz_1e21_V_per_m2": -3.65, "asymmetry": 0.03}, "C3": {"Vzz_1e21_V_per_m2": 3.09, "asymmetry": 0.13}, "C4": {"Vzz_1e21_V_per_m2": 3.15, "asymmetry": 0.18}, "C5": {"Vzz_1e21_V_per_m2": 2.18, "asymmetry": 0.68}, "C6": {"Vzz_1e21_V_per_m2": 3.15, "asymmetry": 0.05}, "C7": {"Vzz_1e21_V_per_m2": 2.1, "asymmetry": 0.87}, "C8": {"Vzz_1e21_V_per_m2": 3.12, "asymmetry": 0.16}, "C9": {"Vzz_1e21_V_per_m2": 2.93, "asymmetry": 0.17}, "C10": {"Vzz_1e21_V_per_m2": 3.42, "asymmetry": 0.04}, "C11": {"Vzz_1e21_V_per_m2": 2.3, "asymmetry": 0.61}, "C12": {"Vzz_1e21_V_per_m2": 2.8, "asymmetry": 0.1}, "C13": {"Vzz_1e21_V_per_m2": 2.84, "asymmetry": 0.18}, "C14": {"Vzz_1e21_V_per_m2": 2.98, "asymmetry": 0.08}, "C15": {"Vzz_1e21_V_per_m2": 3.14, "asymmetry": 0.04}, "C16": {"Vzz_1e21_V_per_m2": 2.63, "asymmetry": 0.19}, "C17": {"Vzz_1e21_V_per_m2": 3.07, "asymmetry": 0.16}, "C18": {"Vzz_1e21_V_per_m2": 2.72, "asymmetry": 0.19}, "C19": {"Vzz_1e21_V_per_m2": -3.15, "asymmetry": 0.3}, "C20": {"Vzz_1e21_V_per_m2": 3.3, "asymmetry": 0.07}, "C21": {"Vzz_1e21_V_per_m2": 3.05, "asymmetry": 0.1}, "H1": {"Vzz_1e21_V_per_m2": 2.84, "asymmetry": 0.06, "isotope": "2H", "quadrupole_coupling_size_MHz": 0.196, "highest_NQR_line_MHz": 0.15}, "H2": {"Vzz_1e21_V_per_m2": 2.78, "asymmetry": 0.06, "isotope": "2H", "quadrupole_coupling_size_MHz": 0.192, "highest_NQR_line_MHz": 0.147}, "H3": {"Vzz_1e21_V_per_m2": 2.9, "asymmetry": 0.05, "isotope": "2H", "quadrupole_coupling_size_MHz": 0.2, "highest_NQR_line_MHz": 0.153}, "H4": {"Vzz_1e21_V_per_m2": 2.85, "asymmetry": 0.06, "isotope": "2H", "quadrupole_coupling_size_MHz": 0.197, "highest_NQR_line_MHz": 0.151}, "H5": {"Vzz_1e21_V_per_m2": 2.89, "asymmetry": 0.07, "isotope": "2H", "quadrupole_coupling_size_MHz": 0.2, "highest_NQR_line_MHz": 0.153}, "H6": {"Vzz_1e21_V_per_m2": 2.84, "asymmetry": 0.07, "isotope": "2H", "quadrupole_coupling_size_MHz": 0.197, "highest_NQR_line_MHz": 0.151}, "H7": {"Vzz_1e21_V_per_m2": 2.88, "asymmetry": 0.05, "isotope": "2H", "quadrupole_coupling_size_MHz": 0.199, "highest_NQR_line_MHz": 0.152}, "H8": {"Vzz_1e21_V_per_m2": 2.8, "asymmetry": 0.05, "isotope": "2H", "quadrupole_coupling_size_MHz": 0.193, "highest_NQR_line_MHz": 0.147}, "H9": {"Vzz_1e21_V_per_m2": 2.86, "asymmetry": 0.06, "isotope": "2H", "quadrupole_coupling_size_MHz": 0.198, "highest_NQR_line_MHz": 0.151}, "H10": {"Vzz_1e21_V_per_m2": 2.86, "asymmetry": 0.07, "isotope": "2H", "quadrupole_coupling_size_MHz": 0.198, "highest_NQR_line_MHz": 0.151}, "H11": {"Vzz_1e21_V_per_m2": 2.84, "asymmetry": 0.06, "isotope": "2H", "quadrupole_coupling_size_MHz": 0.196, "highest_NQR_line_MHz": 0.15}, "H12": {"Vzz_1e21_V_per_m2": 2.85, "asymmetry": 0.07, "isotope": "2H", "quadrupole_coupling_size_MHz": 0.197, "highest_NQR_line_MHz": 0.151}, "H13": {"Vzz_1e21_V_per_m2": 2.89, "asymmetry": 0.06, "isotope": "2H", "quadrupole_coupling_size_MHz": 0.2, "highest_NQR_line_MHz": 0.153}, "H14": {"Vzz_1e21_V_per_m2": 2.84, "asymmetry": 0.05, "isotope": "2H", "quadrupole_coupling_size_MHz": 0.196, "highest_NQR_line_MHz": 0.15}, "N": {"Vzz_1e21_V_per_m2": -7.76, "asymmetry": 0.12, "isotope": "14N", "quadrupole_coupling_size_MHz": 3.83, "highest_NQR_line_MHz": 2.99}, "I": {"Vzz_1e21_V_per_m2": 108, "asymmetry": 0.1, "Vzz_axis": "towards a neighbouring C", "isotope": "127I", "quadrupole_coupling_size_MHz": 1802, "highest_NQR_line_MHz": 540}}}, "structure": {"cell": {"a": 9.448, "b": 9.575, "c": 9.888, "alpha": 63.33, "beta": 83.86, "gamma": 80.84}, "sites": [["C", "2i", 0.0313, 0.4804, 0.2198], ["C", "2i", 0.0468, 0.3355, 0.2083], ["C", "2i", 0.0902, 0.4791, 0.7096], ["C", "2i", 0.1074, 0.184, 0.8443], ["C", "2i", 0.1259, 0.3225, 0.7124], ["C", "2i", 0.1425, 0.0387, 0.8426], ["C", "2i", 0.1557, 0.5695, 0.151], ["C", "2i", 0.153, 0.7496, 0.5315], ["C", "2i", 0.1845, 0.3105, 0.5813], ["C", "2i", 0.1973, 0.0282, 0.7105], ["C", "2i", 0.1954, 0.5915, 0.629], ["C", "2i", 0.2099, 0.654, 0.2143], ["C", "2i", 0.2193, 0.1646, 0.58], ["C", "2i", 0.2278, 0.5622, 0.0228], ["C", "2i", 0.2544, 0.8522, 0.4561], ["C", "2i", 0.3318, 0.7283, 0.1518], ["C", "2i", 0.3425, 0.5387, 0.6475], ["C", "2i", 0.3486, 0.6373, 0.9582], ["C", "2i", 0.4002, 0.72, 0.0234], ["C", "2i", 0.3998, 0.7997, 0.4793], ["C", "2i", 0.4433, 0.6425, 0.5753], ["H", "2i", 0.0403, 0.7917, 0.5107], ["H", "2i", 0.0687, 0.1911, 0.9485], ["H", "2i", 0.1287, 0.9322, 0.9452], ["H", "2i", 0.1568, 0.6635, 0.313], ["H", "2i", 0.201, 0.4168, 0.4794], ["H", "2i", 0.1894, 0.4962, 0.9724], ["H", "2i", 0.2229, 0.914, 0.7101], ["H", "2i", 0.2184, 0.973, 0.378], ["H", "2i", 0.2626, 0.1581, 0.4765], ["H", "2i", 0.372, 0.7923, 0.2032], ["H", "2i", 0.377, 0.416, 0.721], ["H", "2i", 0.4018, 0.6306, 0.8584], ["H", "2i", 0.4437, 0.4001, 0.4065], ["H", "2i", 0.479, 0.8799, 0.4205], ["N", "2i", 0.0671, 0.2212, 0.192], ["I", "2i", 0.4144, 0.172, 0.0737]], "relaxed_in": "r²SCAN+rVV10", "starting_structure": "a measured one from the Crystallography Open Database"}, "ground_state": {"method": "r²SCAN+rVV10", "program": "dft", "energy_above_hull_meV_per_atom": 247, "magnetic_order": "none"}, "notes_on_the_results": {"notes": ["By Löwdin's projections, I's p orbital along the axis of Vzz holds 1.09 electrons, and the two across it 1.94 each on average. These counts move charge from anions to cations, so they compare only between sites with like neighbours, and to about 0.03 electron. In our tests such counts followed large changes of a gradient, but not always those of about 10%.", "Where the asymmetry is near 1, Vzz's sign and axis say little.", "The remaining notes are on the crystal's structure and ground state.", "Its volume ends 7% smaller than in the measured structure from which it began. The calculation leaves out thermal and zero-point expansion."]}, "run_times": {"this_property": ["r²SCAN+rVV10 single point with electric field gradients (74 atoms, 60 k-points): 48 s on 16 vCPUs (Intel Xeon).", "r²SCAN+rVV10 single point (74 atoms, 60 k-points): 2.4 min on 16 vCPUs (Intel Xeon).", "Together these used 50 vCPU-minutes."]}}